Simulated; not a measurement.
{"what": "The least recoil energy that knocks SiCl off a surface, as in sputtering and in the ion step of plasma atomic layer etching", "surface": "α-quartz SiO₂(0001) with 9.7 geminal silanols per nm², then modified (OH replaced by Cl: 9 in the cell, or 6.3 per nm²)", "kick": "It's given to the group SiCl, led by its Si, along the outward normal. All its atoms get the same velocity, whereas a real collision usually hits one. Of a recoil of the Si alone, only 44% would be the motion of the group as a whole, so its threshold could be quite different.", "series": "Other records change the material, its ending, the modifier, its coverage, the kicked atoms or the angle.", "method": "Born–Oppenheimer molecular dynamics in plane-wave PAW DFT, with r²SCAN in VASP, a cutoff of 400 eV and no dipole correction. It has Γ alone, Gaussian smearing of 0.08 eV, whose free energy it follows, and the PAW files Cl, H, O and Si.", "search": "The kicked atoms are given one common velocity, and the rest start still, at 0 K. Velocity Verlet moves them on VASP's forces, with no thermostat and a time step that keeps each move under about 0.1 Å. As bonds stretch, the electrons are solved again from spin-polarised starts, and a lower state is taken. A trial near the threshold then goes back to about where that state became the lower. The energy that it still gains is added to the outward motion of the kicked atoms and their ligands. A trial ends once the leading atom has turned back, or has come clear, with whatever it carries, by 2.5 Å more than the covalent radii's sum and at least 4 Å, or by 0.8 Å less once it's over the whole slab and pulled by under 0.2 eV/Å. One that does neither in 1.6 ps or 700 steps, or that nears the slab's next image, counts as not leaving. One that is clear counts as leaving if it has energy to spare. That is its kinetic energy along the normal, less the binding that remains and the numerical drift of the total energy, of which a hot molecule, or one with atoms that weren't kicked, is charged only its rise's share. The binding comes from the slab and the fragment calculated apart, each neutral and as it stands. Kicks are tried until one that takes it off and one that doesn't lie within 6%. That assumes that a stronger kick never does less, which can fail where the atom runs into others or can take them with it. Where that seemed likely, a weaker kick was tried too.", "limits": "This is one site and one direction, and counts only the first flight. What leaves is taken to be neutral, and the electrons stay in their lowest state that was found. Their total spin is free to change, which a real flight may be too quick for, and would then cost more. There are no vibrations, which would spread the threshold, and no spin–orbit coupling, which would lower it for a heavy open-shell atom. It isn't the ion energy at which sputtering begins, since an ion passes on only part of its energy, and that has to be turned outwards.", "check_against_measurements": "Three thresholds in r²SCAN were checked against electron-beam damage. A threshold's largest part is the energy to free an atom, which was checked by 24 elements' cohesive energies, without zero-point or spin–orbit terms. In r²SCAN those are a mean of 0.36 eV (6%) off, and the differences between elements 0.51 eV (25%), of which 94% have the right sign. The three thresholds meet the marks that were set beforehand, and those differences miss theirs, of 20%. Neither check has a surface of this sort, so it's unchecked.", "slab": "Cl₉H₁₉O₇₅Si₃₅, over 144 Å². The slab was cut from the bulk crystal, with five planes of Si. Its lowest layers are held at the bulk's places, and their cut bonds are capped with OH. Its top was annealed with the learned potential PET-MAD-S 1.6, and r²SCAN+rVV10 then chose among several forms. The modified layer is the lowest, in r²SCAN+rVV10 in our DFT code, of those that learned potentials proposed after 8,520 trial structures. A plasma leaves a layer that is less ordered, and often thicker. Its lattice is r²SCAN+rVV10's, from our DFT code. Its free atoms were relaxed in r²SCAN in VASP, to a largest force of 0.03 eV/Å.", "threshold_in_r²SCAN": {"eV": 34.8, "between_eV": [33.89, 35.8], "found": "as the middle of those two kicks, to within 2.7%", "the_Si_leaves_just_above_it_as": "SiCl, so stretched that it may come apart", "ratio_to_the_frozen_removal_energy": 2.28}, "doubts": ["Some of these results are doubtful; see the notes after them."], "the_kicked_atoms": {"about": "In r²SCAN, before the kick. Bonds are judged by distance, up to 1.25 times the covalent radii's sum, but none is counted between a compound's cations, and only one for an H on a non-metal. Bader's charges scatter by about 0.1 e between like atoms.", "kicked_mass_Da": 63.5, "depth_of_the_Si_under_the_highest_atom_Å": 3.98, "bonds_to_the_rest_Å": {"Si–O": [1.62, 1.63, 1.63]}, "bonds_within_the_group_Å": {"Si–Cl": [2.01]}, "Bader_charges_e": {"the_kicked_Si": 3.17, "the_whole_group": 2.43, "mean_of_the_atoms_that_hold_it": {"O": -1.62}}, "the_slab's_gap_on_these_k_points_eV": 6.02}, "frozen_removal_energy": {"about": "The energy to take the kicked atoms far away with every atom frozen, theirs and the slab's, as single points on the r²SCAN structure. The slab and the free atoms are each neutral, and each the lowest that a few starting spins led to. The other methods start from r²SCAN's electronic states, and only rVV10 has long-range dispersion. Nothing relaxes, so it's more than a desorption energy.", "eV": {"r²SCAN": 15.28, "r²SCAN+rVV10": 15.55, "PBEsol": 15.35, "RPBE": 13.77, "HSE06": 15.14}, "the_methods": "agree that it costs energy", "spread_eV": 1.77, "spread_%_of_r²SCAN's": 11.6, "moments_in_r²SCAN_μB": {"free SiCl": 1, "the slab that is left": 3.0}}, "trials_in_r²SCAN": [{"kick_eV": 21.69, "outcome": "the Si turned back", "kicked_atoms_that_tore_off_the_Si": ["Cl"], "others_that_flew_clear_and_were_taken_out": ["Cl, with 6.97 eV along the normal"], "after_fs": 52, "steps_calculated": 50, "highest_rise_of_the_group's_centre_Å": 2.53, "gained_by_changes_of_spin_state_eV": 0.02, "drift_of_the_total_energy_%_of_the_kick": 0.5}, {"kick_eV": 27.11, "outcome": "the Si turned back", "kicked_atoms_that_tore_off_the_Si": ["Cl"], "others_that_flew_clear_and_were_taken_out": ["Cl, with 10.19 eV along the normal"], "after_fs": 63, "steps_calculated": 63, "highest_rise_of_the_group's_centre_Å": 2.96, "gained_by_changes_of_spin_state_eV": 0.01, "drift_of_the_total_energy_%_of_the_kick": -0.2}, {"kick_eV": 33.89, "outcome": "the Si turned back", "kicked_atoms_that_tore_off_the_Si": ["Cl"], "others_that_flew_clear_and_were_taken_out": ["Cl, with 10.64 eV along the normal"], "after_fs": 109, "steps_calculated": 99, "highest_rise_of_the_group's_centre_Å": 4.35, "gained_by_changes_of_spin_state_eV": 0.03, "drift_of_the_total_energy_%_of_the_kick": 0.3}, {"kick_eV": 35.8, "outcome": "SiCl leaves, and is so stretched that it may come apart", "kicked_atoms_that_tore_off_the_Si": ["Cl"], "after_fs": 85, "steps_calculated": 87, "highest_rise_of_the_group's_centre_Å": 6.35, "kinetic_energy_along_the_normal_eV": 13.52, "binding_that_remains_eV": 0.34, "spare_eV": 13.1, "gained_by_changes_of_spin_state_eV": 0.04, "drift_of_the_total_energy_%_of_the_kick": 0.3}, {"kick_eV": 37.81, "outcome": "SiCl leaves", "after_fs": 70, "steps_calculated": 100, "highest_rise_of_the_group's_centre_Å": 5.71, "kinetic_energy_along_the_normal_eV": 17.27, "binding_that_remains_eV": 0.42, "spare_eV": 16.78, "gained_by_changes_of_spin_state_eV": 0.03, "drift_of_the_total_energy_%_of_the_kick": 0.3}, {"kick_eV": 42.19, "outcome": "SiCl leaves", "after_fs": 60, "steps_calculated": 99, "highest_rise_of_the_group's_centre_Å": 5.46, "kinetic_energy_along_the_normal_eV": 22.95, "binding_that_remains_eV": 0.46, "spare_eV": 22.41, "gained_by_changes_of_spin_state_eV": 0.06, "drift_of_the_total_energy_%_of_the_kick": 0.3}, {"kick_eV": 52.53, "outcome": "SiCl leaves", "after_fs": 47, "steps_calculated": 98, "highest_rise_of_the_group's_centre_Å": 5.15, "kinetic_energy_along_the_normal_eV": 34.76, "binding_that_remains_eV": 0.77, "spare_eV": 33.9, "gained_by_changes_of_spin_state_eV": 0.04, "drift_of_the_total_energy_%_of_the_kick": 0.3}], "the_slowest_flight_that_left": {"about": "In r²SCAN, after the kick of 35.8 eV. The rise, the kinetic energy and the pull are along the normal, for the centre of mass of the kicked atoms with any ligands that hung on them, less any that have broken away. Their moment is that within the PAW spheres, which hold only part of it.", "columns": ["fs", "rise_Å", "kinetic_energy_eV", "the_cell's_potential_energy_eV", "pull_back_eV_per_Å", "moment_μB"], "rows": [[5.19, 0.53, 32.76, 2.92, 9.85, 0.0], [10.48, 1.04, 27.19, 7.6, 11.31, 0.0], [15.92, 1.51, 22.94, 10.84, 6.18, 0.46], [22.44, 2.04, 20.34, 12.89, 3.33, 0.13], [29.2, 2.56, 18.83, 14.36, 2.75, 0.01], [35.26, 3.01, 17.61, 15.53, 2.63, 0.0], [42.67, 3.54, 16.31, 16.84, 2.38, 0.0], [49.37, 4.0, 15.25, 17.97, 2.11, 0.12], [57.56, 4.55, 14.42, 18.9, 1.03, 0.05], [64.84, 5.03, 14.03, 19.37, 0.66, 0.01], [72.35, 5.52, 13.77, 19.83, 0.44, 0.01], [80.08, 6.02, 13.6, 20.19, 0.24, 0.01]], "hardest_pull_eV_per_Å": 11.47, "at_a_rise_of_Å": 0.87, "as_SiCl_comes_clear": {"angle_from_the_normal_deg": 11, "kinetic_energy_of_its_sideways_motion_eV": 0.48, "kinetic_energy_of_its_rotation_and_vibration_eV": 0.03, "kinetic_energy_of_the_slab_eV": 1.52, "largest_move_of_an_atom_of_the_slab_Å": 1.6}}, "tests_of_the_method": {"The frozen removal energy in r²SCAN on a shifted 2×2 mesh": {"eV": 15.28, "difference_eV": 0.0, "difference_%": 0.0}}, "structure": {"about": "In Å, with atoms counted from 0.", "cell": [[12.878, 0.0, 0.0], [-6.439, 11.153, 0.0], [0.0, 0.0, 26.1]], "symbols": ["Si", "Si", "Si", "Si", "Si", "Si", "Si", "O", "O", "O", "O", "O", "O", "O", "O", "O", "O", "O", "O", "O", "O", "Si", "Si", "Si", "Si", "Si", "Si", "Si", "O", "O", "O", "O", "O", "O", "O", "O", "O", "O", "O", "O", "O", "O", "H", "H", "H", "H", "H", "H", "H", "H", "H", "H", "H", "H", "H", "H", "O", "O", "O", "O", "O", "O", "O", "O", "O", "O", "O", "O", "O", "O", "Si", "Si", "Si", "Si", "Si", "Si", "Si", "O", "O", "O", "O", "O", "O", "O", "O", "O", "O", "O", "O", "O", "O", "Si", "Si", "Si", "Si", "Si", "Si", "Si", "O", "O", "O", "O", "O", "O", "O", "O", "O", "O", "O", "O", "O", "O", "Si", "Si", "Si", "Si", "Si", "Si", "Si", "O", "O", "O", "O", "Cl", "Cl", "O", "Cl", "H", "Cl", "Cl", "H", "Cl", "H", "H", "Cl", "Cl", "Cl", "H"], "positions": [[-0.493, 2.562, 3.098], [-1.413, 7.342, 3.098], [4.106, 0.968, 3.098], [3.186, 5.748, 3.098], [2.267, 10.528, 3.098], [7.786, 4.155, 3.098], [6.866, 8.935, 3.098], [0.478, 3.7, 3.697], [-0.442, 8.48, 3.697], [5.077, 2.107, 3.697], [4.157, 6.887, 3.697], [9.677, 0.514, 3.697], [8.757, 5.293, 3.697], [-5.042, 10.073, 3.697], [-2.709, 11.097, 4.291], [2.81, 4.724, 4.291], [1.891, 9.504, 4.291], [7.41, 3.131, 4.291], [6.49, 7.911, 4.291], [-0.869, 1.538, 4.291], [-1.789, 6.317, 4.291], [-3.974, 10.299, 4.89], [1.545, 3.926, 4.89], [0.625, 8.706, 4.89], [6.144, 2.333, 4.89], [5.224, 7.113, 4.89], [10.744, 0.739, 4.89], [-3.054, 5.519, 4.89], [0.299, 1.628, 2.0], [-0.621, 6.408, 2.0], [4.898, 0.035, 2.0], [3.978, 4.815, 2.0], [3.058, 9.595, 2.0], [8.578, 3.222, 2.0], [7.658, 8.001, 2.0], [-1.658, 3.46, 2.441], [-2.578, 8.24, 2.441], [2.942, 1.867, 2.441], [2.022, 6.647, 2.441], [7.541, 0.274, 2.441], [6.621, 5.054, 2.441], [5.701, 9.833, 2.441], [0.004, 0.703, 2.009], [-0.916, 5.483, 2.009], [-1.836, 10.263, 2.009], [3.683, 3.89, 2.009], [2.764, 8.669, 2.009], [8.283, 2.296, 2.009], [7.363, 7.076, 2.009], [10.314, 3.192, 2.192], [-3.484, 7.972, 2.192], [2.035, 1.599, 2.192], [1.115, 6.379, 2.192], [6.634, 0.006, 2.192], [5.714, 4.786, 2.192], [4.794, 9.565, 2.192], [2.006, 2.519, 5.512], [1.115, 7.309, 5.513], [6.585, 0.903, 5.471], [5.774, 5.734, 5.56], [4.808, 10.486, 5.505], [10.315, 4.109, 5.499], [-3.521, 8.879, 5.482], [-4.677, 11.145, 6.086], [0.84, 4.804, 6.084], [-0.088, 9.544, 6.085], [5.486, 3.171, 6.093], [4.519, 7.942, 6.069], [10.077, 1.577, 6.097], [9.155, 6.354, 6.104], [1.707, 1.479, 6.712], [0.833, 6.292, 6.741], [-0.113, 11.037, 6.691], [5.479, 4.649, 6.734], [4.509, 9.422, 6.682], [10.03, 3.07, 6.703], [-3.785, 7.851, 6.699], [0.282, 1.76, 7.412], [-0.528, 6.685, 7.516], [4.923, 0.139, 7.454], [4.001, 4.893, 7.31], [3.052, 9.637, 7.318], [8.576, 3.285, 7.349], [7.643, 8.053, 7.379], [2.829, 1.671, 7.851], [1.992, 6.443, 7.85], [7.539, 0.108, 7.734], [6.529, 4.704, 7.973], [5.59, 9.575, 7.867], [-1.752, 3.289, 7.87], [-2.66, 8.136, 7.809], [-0.462, 2.625, 8.565], [-1.409, 7.512, 8.607], [4.071, 0.961, 8.567], [3.276, 5.72, 8.479], [2.331, 10.511, 8.447], [7.795, 3.917, 8.613], [6.87, 8.87, 8.54], [0.5, 3.762, 9.177], [-0.614, 8.747, 9.303], [4.982, 2.091, 9.274], [4.262, 6.833, 9.093], [9.783, 0.444, 9.089], [8.73, 4.984, 9.388], [-5.081, 10.037, 9.158], [3.57, 0.012, 9.775], [2.86, 4.702, 9.661], [1.812, 9.559, 9.656], [7.429, 2.699, 9.635], [6.488, 7.895, 9.774], [-0.884, 1.639, 9.782], [-1.945, 6.436, 9.682], [-3.96, 10.13, 10.317], [1.482, 4.26, 10.357], [0.3, 9.696, 10.243], [6.248, 1.758, 10.231], [5.205, 7.108, 10.374], [10.828, 0.673, 10.287], [-2.913, 5.362, 10.361], [4.414, 7.949, 11.512], [6.443, 0.144, 10.19], [-2.002, 4.101, 10.769], [11.444, -0.74, 10.786], [5.934, 2.208, 12.171], [0.191, 9.129, 12.168], [-3.194, 8.761, 10.639], [5.771, 5.407, 11.287], [11.37, -2.723, 13.214], [0.74, 5.853, 11.348], [11.757, -1.996, 14.221], [4.271, 8.888, 11.275], [-3.707, 6.117, 12.102], [-3.509, 8.127, 11.302], [12.254, -0.712, 11.327], [1.882, 2.801, 11.681], [-4.887, 10.71, 12.048], [9.824, 1.44, 11.902], [-2.358, 3.425, 11.363]], "held_atoms": [0, 1, 2, 3, 4, 5, 6, 7, 8, 9, 10, 11, 12, 13, 14, 15, 16, 17, 18, 19, 20, 21, 22, 23, 24, 25, 26, 27, 28, 29, 30, 31, 32, 33, 34, 35, 36, 37, 38, 39, 40, 41, 42, 43, 44, 45, 46, 47, 48, 49, 50, 51, 52, 53, 54, 55], "kicked_atoms": [114, 124], "direction_of_the_kick": [0, 0, 1], "moves_of_over_0.2_Å_by_the_end_of_the_trial_at_35.8_eV": {"O 58": [0.09, 0.09, 0.2], "O 60": [-0.32, 0.02, 0.2], "Si 74": [-0.16, -0.09, 0.14], "O 79": [-0.15, -0.09, -0.14], "O 81": [-0.11, -0.22, 0.33], "O 86": [-0.29, -0.25, 0.38], "Si 95": [-0.16, -0.13, 0.32], "Si 96": [-0.05, -0.18, 0.09], "O 99": [-0.01, -0.34, 0.39], "O 100": [0.39, -0.68, 0.29], "O 103": [-0.12, -0.17, 0.12], "O 107": [-0.12, 0.09, 0.49], "O 108": [0.15, -0.14, 0.19], "O 111": [-0.18, -0.22, -0.13], "Si 114": [0.18, 0.85, 5.35], "Si 115": [0.28, -0.09, 0.43], "Si 118": [-0.11, -0.17, 0.06], "O 120": [0.78, 0.33, 1.36], "Cl 123": [-0.16, 0.31, 0.27], "Cl 124": [0.1, 0.55, 7.15]}}, "notes_on_the_results": {"doubts": ["A kick of 21.69 eV already tears Cl off the Si, which stays. So the kick that the Si needs doesn't show how strongly it's held."]}, "run_times": ["r²SCAN relaxation in VASP (138 atoms): 1,011 s on 32 vCPUs (AMD EPYC).", "single point in VASP (r²SCAN), 8 runs (136 to 138 atoms): 102 to 2,174 s each on 32 vCPUs (AMD EPYC, Intel Xeon).", "single points of a free atom or molecule in VASP, in several spin states (r²SCAN), 5 runs (2 atoms): 33 to 250 s each on 16 vCPUs (AMD EPYC, Intel Xeon).", "a leg of a r²SCAN trajectory in VASP, 26 runs (138 atoms): 500 to 6,769 s each on 32 vCPUs (AMD EPYC, Intel Xeon).", "single points in VASP (r²SCAN, r²SCAN+rVV10, PBEsol, RPBE), 2 runs (136 to 138 atoms): 174 to 718 s each on 32 vCPUs (AMD EPYC, Intel Xeon).", "single points of a free atom or molecule in VASP, in several spin states (r²SCAN, r²SCAN+rVV10, PBEsol, RPBE) (2 atoms): 62 s on 16 vCPUs (Intel Xeon).", "r²SCAN single point in VASP, with Bader's charges by critic2 (138 atoms): 199 s on 32 vCPUs (AMD EPYC).", "single points in VASP (r²SCAN, HSE06), 2 runs (136 to 138 atoms): 1,043 to 1,725 s each on 32 vCPUs (AMD EPYC, Intel Xeon).", "single points of a free atom or molecule in VASP, in several spin states (r²SCAN, HSE06) (2 atoms): 52 s on 16 vCPUs (AMD EPYC)."]}